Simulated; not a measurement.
{"property": "how strain changes a point defect's energies", "host": "bcc Nb", "formula": "Nb", "defect": "Mo on a site of Nb", "symbol": "Mo_Nb", "method": "Plane-wave PAW DFT, in a supercell of 128 sites with 6×6×6 k-points, Methfessel–Paxton smearing of 0.2 eV and the defect's own symmetry, at 0 K and without vibrations, dispersion or spin–orbit coupling. It started on that site and was rattled and relaxed, and no other site was searched. PBEsol relaxed the atoms to 0.005 eV/Å without strain, and to 0.01 at each strain of the series. r²SCAN and RPBE each moved the atoms again, without strain. Each method has its own lattice and elastic constants, and its cutoff's middle is 390 eV in PBEsol, 450 eV in r²SCAN and 390 eV in RPBE. Each relaxed cell was searched for lower electronic states of that symmetry. A strained one starts from the unstrained structure and magnetic order, so another form may come lower under strain. Dipoles come from the stress less the perfect supercell's, averaged over the defect's own symmetry.", "known_error": "On about 4×4×4 k-points the main method (PBEsol, or RPBE in Fe, Co and Ni) missed 63 measured volumes of solutes and vacancies in elemental metals by just over 25% of their mean size on average, with every clear sign right, which narrowly fails a mark that was set beforehand. It was worst in iron and for both vacancies that were checked, whose contractions came out about twice the measured ones. No compound was checked. The series' departures from straight lines depend on the k-mesh, and are unsure.", "definitions": "Strain and stress are positive in tension. The conventional cell's a lies along x and its b in the plane of x and y, and tensors are listed as xx, yy, zz, yz, xz and xy. The elastic dipole is minus the formation energy's slope in the strain, with the atoms' chemical potentials fixed. The relaxation volume is that energy's slope in the pressure, where 1 Å³ is 6.24 meV/GPa. It's the crystal's change of volume at a fixed number of sites. An atom's listed neighbours are only its nearest, and may leave out bonds that are over about a tenth longer. Under biaxial strain the crystal is a film on the named plane with a free face, and under uniaxial stress a bar along the named direction with free sides, both by linear elasticity.", "notes": ["PBEsol's C44 for niobium is about half the measured one.", "At some strains the program doubted the state or energy of the defect (unfinished search for lower states)."], "host_crystal": {"space_group": "Im-3m", "a_b_c_Å": {"PBEsol": [3.271, 3.271, 3.271], "r²SCAN": [3.303, 3.303, 3.303], "RPBE": [3.329, 3.329, 3.329]}, "volume_per_atom_Å3": {"PBEsol": 17.51, "r²SCAN": 18.02, "RPBE": 18.45}, "bulk_modulus_GPa": {"PBEsol": 182, "r²SCAN": 175, "RPBE": 163}, "elastic_constants_in_PBEsol_GPa": {"C11": 265, "C12": 141, "C44": 15}}, "structure_in_PBEsol": {"point_group_within_0.04_Å": "m-3m", "in_words": "One Mo has 8 Nb at 2.79 Å, and lies on a site of Nb, which in the perfect crystal has 8 neighbours at a mean 2.83 Å.", "nearest_atoms_Å": ["Mo 0.00 0.00 0.00", "Nb 1.61 1.61 -1.61", "Nb -1.61 -1.61 1.61", "Nb -1.61 -1.61 -1.61", "Nb -1.61 1.61 -1.61", "Nb 1.61 1.61 1.61", "Nb 1.61 -1.61 -1.61", "Nb 1.61 -1.61 1.61", "Nb -1.61 1.61 1.61"]}, "Bader_charges_and_volumes_in_PBEsol": "Mo -0.62 e and 18.7 Å³", "elastic_dipole_eV": {"PBEsol": [-2.9, -2.9, -2.9, 0.0, 0.0, 0.0], "r²SCAN": [-3.0, -3.0, -3.0, 0.0, 0.0, 0.0], "RPBE": [-2.9, -2.9, -2.9, 0.0, 0.0, 0.0]}, "relaxation_volume_Å3": {"PBEsol": -2.6, "r²SCAN": -2.8, "RPBE": -2.9}, "slopes_of_the_formation_energy": {"meV_per_%_of_biaxial_strain": {"(1 1 0)": {"PBEsol": 14, "r²SCAN": 14, "RPBE": 15}}, "meV_per_%_of_strain_under_uniaxial_stress": {"[1 0 0]": {"PBEsol": 9, "r²SCAN": 9, "RPBE": 9}}}, "agreement_of_the_methods": "Each of the defect's volumes and slopes has 3 methods. Of the 3 that aren't close to zero, they agree on every sign, and their range is a median 8% of the largest size.", "series_in_PBEsol": {"hydrostatic_pressure": {"volume_change_%": [-1.5, 0.0, 1.5], "pressure_GPa": [2.82, 0.0, -2.65], "defect": {"change_in_formation_energy_meV": [-44, 0, 44], "mean_distance_from_Mo_to_its_8_nearest_Nb_Å": [2.777, 2.789, 2.801]}}, "biaxial_strain_on_(1 1 0)": {"strain_%": [-2.0, -1.0, 0.0, 1.0, 2.0], "stress_GPa": [-2.98, -1.47, 0.0, 1.09, 1.8], "volume_change_per_unit_strain": 0.49, "defect": {"change_in_formation_energy_meV": [-26, -14, 0, 14, 31], "mean_distance_from_Mo_to_its_8_nearest_Nb_Å": [2.783, 2.786, 2.789, 2.793, 2.798]}}, "uniaxial_stress_along_[1 0 0]": {"strain_%": [-1.0, 0.0, 1.0], "stress_GPa": [-1.64, 0.0, 1.69], "volume_change_per_unit_strain": 0.3, "defect": {"change_in_formation_energy_meV": [-9, 0, 9], "mean_distance_from_Mo_to_its_8_nearest_Nb_Å": [2.787, 2.789, 2.792]}}}, "run_times": ["PBEsol relaxation, in the DFT code (128 atoms): 178 s on 32 vCPUs (AMD EPYC).", "PBEsol relaxation and search for lower states of the perfect supercell, in the DFT code (128 atoms): 96 s on 32 vCPUs (AMD EPYC).", "PBEsol relaxation and search for lower states, in the DFT code, in which at least one calculation stopped for want of memory (128 atoms): 607 s on 32 vCPUs (AMD EPYC).", "PBEsol relaxation and search for lower states, in the DFT code (128 atoms): 2,803 s on 32 vCPUs (Intel Xeon).", "PBEsol relaxations and searches for lower states under strain of the perfect supercell, in the DFT code, 3 runs (128 atoms): 195 to 1,196 s each on 32 vCPUs (AMD EPYC).", "PBEsol relaxations and searches for lower states under strain, in the DFT code, in which at least one calculation stopped for want of memory, 5 runs (128 atoms): 585 to 10,939 s each on 32 vCPUs (Intel Xeon).", "PBEsol relaxations and searches for lower states under strain, in the DFT code (128 atoms): 3,150 s on 32 vCPUs (Intel Xeon).", "r²SCAN relaxation and search for lower states of the perfect supercell, in the DFT code (128 atoms): 121 s on 32 vCPUs (AMD EPYC).", "r²SCAN relaxation and search for lower states, in the DFT code (128 atoms): 728 s on 32 vCPUs (AMD EPYC 9755).", "RPBE relaxation and search for lower states of the perfect supercell, in the DFT code (128 atoms): 129 s on 32 vCPUs (AMD EPYC).", "RPBE relaxation and search for lower states, in the DFT code (128 atoms): 448 s on 32 vCPUs (AMD EPYC 9755)."]}